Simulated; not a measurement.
{"material": "amorphous SiO₂/largely crystalline HfO₂ with an oxide layer of 50% In and 50% Mo", "family": "dipole layers between amorphous silica and largely crystalline hafnia", "design": {"dopant": "Mo", "codopant": "In", "share": 50}, "added_cations_1e14_per_cm2": {"In": 3.63, "Mo": 3.63}, "method": "Learned potentials made this structure. NEP89 quenched the two films, and PET-MAD relaxed them, and then, with every mass set to 25 u, melted the middle of the stack at 5000 K, held it at 3200 K for 4.5 ps, cooled it to 1400 K in 9 ps and then to 100 K, and relaxed it. r²SCAN at 500 eV (PAW, Γ point, dipole correction) then relaxed it for up to 12 steps, towards 0.12 eV/Å. Atoms tagged 0 stayed where the potentials put them, and those tagged 2 moved as one body. The undoped stacks' and crystalline oxides' values were calculated beforehand in the DFT code, with the same PAW files. A threshold shift is the vacuum step of a blank, which is the same stack with a layer of HfO₂, less this stack's.", "check_against_measurements": "This method missed its check: for six elements, differences between mean shifts were 0.32 V off, where 0.25 was allowed and predicting no change gives 0.44. That supports a large change's direction, and not its size. The other quantities are unchecked. No measured shift was compared for In. No measured shift was compared for Mo.", "limits": "There is no silicon channel, gate metal or fixed charge, and the layer was put at the interface by hand. The potentials have no explicit long-range electrostatics. PET-MAD's energies favour large dipoles more than r²SCAN's do, so it probably exaggerates differences between layers. The slab's free faces can set its gap. The melt's height is fixed by an assumed volume for each oxide, which the added thickness mostly repeats.", "note": "This is one small glass. Its step scatters from glass to glass by 0.6 to 1.2 V, depending on the layer, so only the mean of many is a prediction. A state's shares are as the DFT code divides it among the atoms, and another division would give other shares.", "zero_of_the_shifts": "The blank only adds HfO₂ to HfO₂, which should shift nothing, yet its vacuum step lies 0.26 ± 0.05 V from that of the stack with no layer, for an unknown cause. So the zero of these shifts is unsure by about that much, and those from the blank were mostly more negative than the measured ones. This layer's mean shift is negative from the blank and positive from the stack with no layer, so the calculation doesn't show which way it moves a threshold.", "threshold_shift_of_all_cells_V": {"mean": -0.236, "standard_error": 0.079, "cells": 126, "mean_from_the_stack_with_no_layer": 0.022}, "r2SCAN": {"vacuum_step_hafnia_less_silica_eV": -1.277, "slab_gap_eV": 2.623, "highest_filled_state_shares": {"O": 0.96, "Si": 0.01, "Hf": 0.01, "In": 0.01, "Mo": 0.01}, "lowest_empty_state_shares": {"O": 0.39, "Si": 0.01, "Hf": 0.03, "In": 0.02, "Mo": 0.55}, "threshold_shift_V": -0.65, "largest_force_left_eV_per_angstrom": 0.065, "dopants": {"In": {"effective_coordination_number": 4.78, "oxygen_bond_angstrom": 2.101, "share_of_its_oxygens_on_Si": 0.24, "share_of_its_oxygens_on_Hf": 0.53}, "Mo": {"effective_coordination_number": 4.58, "oxygen_bond_angstrom": 1.83, "share_of_its_oxygens_on_Si": 0.15, "share_of_its_oxygens_on_Hf": 0.65}}, "Si_O_Si_bridges": 44, "oxygens_on_one_Si": 8, "O_O_bonds": 0}, "structure_from_the_learned_potentials": {"cell_angstrom": [10.5, 10.5, 30.0], "elements": "O O O O Si O O Si Si Si O O Si O O O O Si Si O O O O O Si Si O Si O O O O O Si Si Si O Si Si Si Si O O O O O O Si O O O O O O O O O O Si Si Si O O Si O O Si O O O Si O O O O O Hf O O Hf O O O O Hf O O O O O O O Hf O Hf O Hf O O Hf O O Hf Hf Hf Hf O Hf Hf O O Hf O O Hf O O O O O O Hf Hf O Hf O O O O O Hf Hf Hf O O Hf O Hf O O Hf O O O O O O O In In Mo O O O O O In O O O O O O Mo In O Mo Mo O O", "tags": "10110100000110001001000101100101011111111000110110010101111011101001000121111222212212211111221112221112111221121212212121112112121222221221122211111111111111111111111111", "positions_angstrom": [[1.74, 6.581, 10.678], [8.428, 9.501, 7.432], [1.117, 2.836, 9.653], [7.224, 2.524, 15.618], [6.46, 1.243, 5.955], [7.73, 7.18, 12.264], [7.334, 5.438, 5.672], [0.918, 10.482, 6.47], [5.293, 10.36, 8.2], [8.407, 6.592, 6.131], [3.147, 2.494, 6.038], [9.047, 4.289, 17.016], [6.844, 8.168, 11.262], [2.041, 4.934, 6.009], [6.105, 4.55, 7.922], [6.341, 0.931, 7.548], [5.109, 0.052, 9.782], [0.314, 2.493, 8.282], [7.405, 8.448, 8.127], [1.699, 9.706, 10.413], [0.814, 1.424, 7.192], [8.409, 8.034, 5.3], [5.873, 8.886, 7.739], [4.851, 5.221, 10.121], [0.693, 5.272, 6.876], [4.636, 1.382, 10.635], [7.714, 1.002, 10.621], [3.574, 0.929, 6.084], [9.287, 2.164, 8.675], [3.125, 1.22, 11.153], [3.861, 0.274, 7.559], [2.197, 10.069, 13.125], [2.281, 0.068, 5.572], [0.521, 9.419, 9.309], [1.469, 10.404, 14.544], [1.903, 5.816, 12.089], [3.964, 5.912, 19.16], [0.561, 6.48, 9.578], [9.145, 1.428, 10.1], [6.92, 6.357, 13.422], [1.892, 0.284, 11.659], [7.872, 6.982, 7.623], [10.147, 10.115, 5.521], [5.003, 0.852, 5.286], [5.364, 7.475, 11.215], [10.364, 7.942, 9.548], [0.218, 3.897, 7.541], [6.975, 0.652, 12.045], [0.602, 1.167, 11.979], [9.927, 5.966, 6.105], [1.153, 6.205, 8.104], [5.958, 5.338, 12.608], [7.592, 0.254, 5.295], [10.309, 0.147, 14.484], [3.555, 4.084, 8.049], [7.825, 1.101, 13.295], [3.491, 5.777, 12.312], [4.938, 2.676, 9.697], [0.262, 3.775, 10.702], [6.264, 4.364, 6.29], [4.887, 5.954, 11.541], [9.94, 0.049, 9.748], [10.184, 5.165, 10.038], [4.898, 4.13, 8.963], [9.488, 2.793, 11.122], [6.743, 2.852, 5.841], [3.355, 4.049, 6.424], [1.221, 4.271, 11.924], [0.94, 9.397, 7.674], [4.732, 4.597, 5.735], [8.635, 9.6, 5.823], [7.446, 8.382, 9.767], [4.626, 9.539, 22.899], [5.746, 9.742, 18.87], [1.144, 6.401, 13.369], [3.462, 7.818, 20.928], [0.19, 4.929, 18.112], [7.395, 0.793, 24.659], [2.097, 9.538, 22.693], [0.855, 2.54, 24.281], [7.394, 7.796, 24.67], [3.521, 7.644, 17.134], [7.394, 4.288, 24.665], [4.951, 4.294, 24.707], [2.09, 9.399, 20.642], [4.951, 7.788, 24.71], [4.63, 2.542, 22.894], [6.237, 7.548, 20.117], [10.008, 0.637, 17.513], [7.625, 10.198, 16.472], [3.255, 4.345, 21.156], [3.2, 9.556, 18.992], [6.1, 2.54, 24.288], [9.873, 9.539, 22.902], [2.09, 2.776, 20.598], [0.425, 1.831, 19.924], [7.559, 5.946, 20.528], [4.953, 0.792, 24.71], [7.346, 6.048, 22.71], [6.098, 9.539, 24.291], [8.53, 9.598, 19.112], [1.048, 4.435, 19.89], [4.772, 4.133, 18.478], [0.849, 6.04, 24.284], [4.587, 7.975, 18.804], [7.185, 2.568, 20.498], [6.038, 0.868, 20.87], [3.512, 7.79, 23.179], [6.094, 6.041, 24.291], [10.333, 8.368, 17.463], [2.974, 0.818, 21.035], [8.759, 7.792, 23.192], [8.56, 0.779, 21.006], [7.344, 9.541, 22.706], [2.326, 6.073, 20.471], [4.628, 6.042, 22.891], [10.207, 4.294, 24.712], [6.736, 9.553, 12.056], [2.148, 7.793, 24.657], [0.358, 9.853, 19.809], [9.875, 6.044, 22.898], [9.964, 7.959, 19.488], [7.066, 9.518, 20.494], [6.239, 4.432, 19.958], [3.514, 4.291, 23.176], [2.358, 3.698, 14.621], [4.149, 1.836, 16.496], [2.101, 2.542, 22.693], [9.531, 3.515, 14.469], [2.148, 4.287, 24.65], [1.648, 7.548, 16.768], [3.516, 0.79, 23.176], [8.762, 4.292, 23.191], [10.208, 0.792, 24.71], [9.877, 2.544, 22.898], [0.853, 9.538, 24.283], [8.571, 7.823, 21.052], [8.765, 0.791, 23.188], [2.148, 0.788, 24.647], [1.255, 6.645, 18.642], [9.545, 9.642, 16.111], [2.098, 6.046, 22.697], [10.206, 7.788, 24.714], [7.35, 2.546, 22.704], [8.461, 4.192, 21.122], [6.052, 7.414, 14.338], [3.425, 2.688, 19.121], [7.736, 5.45, 14.515], [4.465, 0.826, 19.432], [6.088, 1.081, 16.748], [2.666, 2.872, 16.156], [3.605, 4.318, 16.844], [6.227, 7.675, 17.229], [8.465, 2.23, 18.949], [8.374, 8.215, 15.291], [1.226, 3.231, 17.23], [0.538, 4.825, 14.468], [0.918, 7.643, 20.858], [6.368, 4.657, 16.95], [5.91, 2.248, 18.557], [5.367, 9.811, 15.615], [5.554, 1.423, 11.964], [9.11, 6.064, 19.114], [9.611, 0.843, 19.234], [9.692, 1.843, 13.322], [1.345, 9.078, 15.493], [6.579, 8.535, 15.759], [7.696, 4.177, 15.898], [0.776, 5.799, 16.296], [1.982, 1.209, 15.319]]}, "structure_after_r2SCAN": {"cell_angstrom": [10.5, 10.5, 30.0], "elements": "O O O O Si O O Si Si Si O O Si O O O O Si Si O O O O O Si Si O Si O O O O O Si Si Si O Si Si Si Si O O O O O O Si O O O O O O O O O O Si Si Si O O Si O O Si O O O Si O O O O O Hf O O Hf O O O O Hf O O O O O O O Hf O Hf O Hf O O Hf O O Hf Hf Hf Hf O Hf Hf O O Hf O O Hf O O O O O O Hf Hf O Hf O O O O O Hf Hf Hf O O Hf O Hf O O Hf O O O O O O O In In Mo O O O O O In O O O O O O Mo In O Mo Mo O O", "tags": "10110100000110001001000101100101011111111000110110010101111011101001000121111222212212211111221112221112111221121212212121112112121222221221122211111111111111111111111111", "positions_angstrom": [[1.912, 6.541, 10.649], [8.428, 9.501, 7.432], [1.187, 2.795, 9.61], [8.082, 2.31, 15.54], [6.46, 1.243, 5.955], [7.989, 7.042, 12.084], [7.334, 5.438, 5.672], [0.918, 10.482, 6.47], [5.293, 10.36, 8.2], [8.407, 6.592, 6.131], [3.147, 2.494, 6.038], [9.869, 4.293, 16.757], [7.02, 8.099, 11.251], [2.041, 4.934, 6.009], [6.105, 4.55, 7.922], [6.341, 0.931, 7.548], [5.209, 0.049, 9.786], [0.314, 2.493, 8.282], [7.405, 8.448, 8.127], [1.888, 9.696, 10.285], [0.814, 1.424, 7.192], [8.409, 8.034, 5.3], [5.873, 8.886, 7.739], [4.852, 5.24, 10.101], [0.693, 5.272, 6.876], [4.808, 1.39, 10.646], [7.818, 0.956, 10.626], [3.574, 0.929, 6.084], [9.287, 2.164, 8.675], [3.283, 1.261, 11.094], [3.861, 0.274, 7.559], [2.595, 9.905, 12.92], [2.281, 0.068, 5.572], [0.614, 9.406, 9.307], [2.031, 10.184, 14.417], [2.105, 5.766, 12.048], [4.885, 5.648, 18.981], [0.664, 6.459, 9.617], [9.235, 1.413, 10.102], [7.316, 6.106, 13.249], [2.138, 0.214, 11.559], [7.872, 6.982, 7.623], [10.147, 10.115, 5.521], [5.003, 0.852, 5.286], [5.537, 7.425, 11.263], [10.482, 7.93, 9.634], [0.218, 3.897, 7.541], [7.138, 0.563, 12.058], [0.853, 1.049, 11.971], [9.927, 5.966, 6.105], [1.153, 6.205, 8.104], [6.196, 5.21, 12.488], [7.592, 0.254, 5.295], [10.859, -0.087, 14.455], [3.555, 4.084, 8.049], [8.057, 0.967, 13.286], [3.685, 5.758, 12.355], [5.07, 2.698, 9.719], [0.416, 3.716, 10.73], [6.264, 4.364, 6.29], [5.06, 5.903, 11.541], [10.062, 0.054, 9.768], [10.322, 5.132, 10.126], [4.898, 4.13, 8.963], [9.671, 2.701, 11.158], [6.743, 2.852, 5.841], [3.355, 4.049, 6.424], [1.5, 4.185, 11.855], [0.94, 9.397, 7.674], [4.732, 4.597, 5.735], [8.635, 9.6, 5.823], [7.525, 8.399, 9.747], [5.613, 9.292, 22.738], [6.666, 9.451, 18.79], [1.343, 6.24, 13.365], [4.414, 7.572, 20.741], [1.059, 4.673, 17.982], [8.382, 0.546, 24.498], [3.084, 9.291, 22.532], [1.842, 2.293, 24.12], [8.381, 7.548, 24.509], [4.333, 7.44, 17.024], [8.381, 4.041, 24.504], [5.938, 4.047, 24.546], [3.039, 9.166, 20.484], [5.938, 7.541, 24.549], [5.617, 2.295, 22.733], [7.172, 7.278, 19.993], [10.888, 0.316, 17.371], [8.382, 9.912, 16.324], [4.216, 4.104, 20.997], [4.131, 9.348, 18.844], [7.086, 2.293, 24.126], [10.86, 9.292, 22.741], [3.053, 2.531, 20.439], [1.43, 1.546, 19.725], [8.481, 5.694, 20.375], [5.94, 0.545, 24.549], [8.333, 5.801, 22.548], [7.085, 9.292, 24.13], [9.459, 9.32, 18.947], [1.987, 4.172, 19.743], [5.699, 3.898, 18.273], [1.836, 5.793, 24.122], [5.475, 7.726, 18.682], [8.164, 2.347, 20.318], [7.034, 0.657, 20.672], [4.498, 7.543, 23.017], [7.081, 5.794, 24.13], [11.187, 8.034, 17.343], [3.963, 0.572, 20.891], [9.746, 7.545, 23.031], [9.562, 0.51, 20.84], [8.331, 9.294, 22.544], [3.258, 5.807, 20.302], [5.615, 5.795, 22.73], [11.194, 4.047, 24.551], [6.939, 9.459, 12.094], [3.135, 7.546, 24.496], [1.297, 9.578, 19.661], [10.862, 5.796, 22.736], [10.912, 7.69, 19.372], [8.018, 9.247, 20.335], [7.198, 4.161, 19.759], [4.501, 4.044, 23.014], [3.083, 3.408, 14.476], [4.876, 1.47, 16.275], [3.088, 2.296, 22.532], [10.153, 3.3, 14.376], [3.135, 4.04, 24.489], [2.488, 7.289, 16.593], [4.503, 0.543, 23.015], [9.749, 4.045, 23.029], [11.195, 0.544, 24.549], [10.864, 2.297, 22.737], [1.84, 9.291, 24.122], [9.519, 7.568, 20.907], [9.752, 0.544, 23.026], [3.135, 0.541, 24.486], [2.147, 6.367, 18.493], [10.282, 9.293, 16.067], [3.085, 5.8, 22.536], [11.192, 7.541, 24.553], [8.337, 2.299, 22.543], [9.413, 3.944, 20.967], [6.628, 7.135, 14.323], [4.375, 2.45, 18.968], [8.244, 5.112, 14.155], [5.424, 0.59, 19.262], [6.874, 0.853, 16.482], [3.442, 2.573, 16.009], [4.461, 3.971, 16.665], [7.02, 7.358, 17.166], [9.453, 2.015, 18.795], [9.078, 7.848, 15.255], [2.031, 2.942, 17.118], [1.268, 4.488, 14.419], [1.886, 7.386, 20.717], [7.183, 4.457, 16.746], [6.81, 2.001, 18.285], [6.116, 9.532, 15.576], [5.719, 1.348, 11.988], [10.027, 5.8, 18.992], [10.566, 0.585, 19.1], [9.981, 1.542, 13.372], [2.008, 8.813, 15.31], [7.309, 8.229, 15.684], [8.511, 3.995, 15.666], [1.714, 5.491, 16.179], [2.629, 0.94, 15.19]]}, "run_times": ["melt and quench of 2 cells with the learned potential PET-MAD, 64 runs (170 atoms): 1,964 to 9,350 s each on 4 vCPUs (AMD EPYC, Intel Xeon).", "r²SCAN relaxation, 128 runs (170 atoms): 116 to 1,309 s each on 16 vCPUs (AMD EPYC, Intel Xeon).", "HSE06 single point, 4 runs (170 atoms): 805 to 995 s each on 16 vCPUs (Intel Xeon)."]}